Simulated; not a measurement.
{"formula": "MgPd8P2", "space_group": "C2/m", "property": "electric field gradients and quadrupole couplings", "method": {"name": "r²SCAN", "program": "dft", "known_error": "In our tests on 74 crystals, 83 quadrupole couplings of various elements lay typically 10% from the measured ones, and within 25% four times in five, though small ones can be far off."}, "notes": ["The gradients are for atoms at rest. Vzz is the tensor's principal value of largest size. A coupling is the size of eQVzz/h, for the isotope's tabulated quadrupole moment Q (Stone, IAEA, INDC(NDS)-0833, 2021). A site's number counts its element's sites in the structure's order."], "caution": "Some of these results are doubtful; see the notes after them.", "structure": {"cell": {"a": 7.349, "b": 10.692, "c": 4.351, "beta": 104.65}, "sites": [["Mg", "2a", 0, 0, 0], ["Pd", "4g", 0, 0.2484, 0], ["Pd", "4i", 0.3813, 0, 0.189], ["Pd", "8j", 0.194, 0.1303, 0.587], ["P", "4h", 0, 0.3228, 0.5]], "relaxed_in": "r²SCAN", "starting_structure": "a calculated one from the Alexandria database"}, "values": {"sites": {"Mg": {"Vzz_1e21_V_per_m2": -0.31, "asymmetry": 0.95, "Vzz_axis": "along b (towards a neighbouring Pd)", "isotope": "25Mg", "quadrupole_coupling_size_MHz": 1.47, "highest_NQR_line_MHz": 0.392}, "Pd1": {"Vzz_1e21_V_per_m2": null}, "Pd2": {"Vzz_1e21_V_per_m2": null}, "Pd3": {"Vzz_1e21_V_per_m2": null}, "P": {"Vzz_1e21_V_per_m2": -1.82, "asymmetry": 0.75}}}, "ground_state": {"method": "r²SCAN", "program": "dft", "energy_above_hull_meV_per_atom": 39, "magnetic_order": "none"}, "notes_on_the_results": {"notes": ["In 10²¹ V/m², Vzz comes out as −2.9 (asymmetry 0.15) at Pd1, −6.21 (asymmetry 0.70) at Pd2 and +2.55 (asymmetry 0.70) at Pd3. That isn't given as a value, since it's what is left of large parts that cancel, on which our codes have disagreed.", "At P, a coarser mesh of k-points may change the gradient by up to a quarter, or by 0.04 × 10²¹ V/m² where it is small.", "Where the asymmetry is near 1, Vzz's sign and axis say little."]}, "run_times": {"this_property": ["r²SCAN single point with electric field gradients, 2 runs (11 atoms): 13 s (588 k-points) and 31 s (1,296 k-points) on 16 vCPUs (AMD EPYC)."]}}